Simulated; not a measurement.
{"formula": "Ca2Pb3(AsO4)3Cl", "space_group": "P6_3/m", "property": "refractive index and optical absorption", "method": {"name": "r²SCAN with spin–orbit coupling, by independent particles, with the shift that would give HSE06's gap without the coupling, and without excitons, local fields or phonons", "program": "dft", "known_error": "In our tests it missed 15 measured gaps of compounds of Tl, Pb or Bi by 0.4 eV on average, mostly too low, and eight refractive indices were 4% too high."}, "notes": ["Each transition is smeared by 0.1 eV, which limits how well an onset is placed.", "In our tests on five halides of Tl or Pb, HSE06's gap with the coupling was 0.4 to 1.0 eV narrower than the measured one.", "The remaining notes are on the crystal's structure and ground state.", "The gap in r²SCAN is typically 20 to 30% too narrow, by our tests.", "With spin–orbit coupling a gap in r²SCAN is usually too narrow, so it needn't be nearer the real one than the gap without."], "caution": "The crystal's structure or ground state is in some doubt; see the notes after the results.", "structure": {"cell": {"a": 10.224, "c": 7.109}, "sites": [["Ca", "4f", "1/3", "2/3", 0.0067], ["Pb", "6h", 0.2612, 0.0238, 0.25], ["As", "6h", 0.4232, 0.392, 0.25], ["O", "6h", 0.1525, 0.6293, 0.25], ["O", "6h", 0.5298, 0.1455, 0.25], ["O", "12i", 0.0889, 0.3655, 0.5603], ["Cl", "2b", 0, 0, 0]], "relaxed_in": "r²SCAN", "starting_structure": "a calculated one from the Materials Project"}, "values": {"refractive_index_at_long_wavelengths": 1.99, "electronic_permittivity": 3.95, "refractive_index_at_589_nm": 2.04, "refractive_index_at_589_nm_by_polarisation": {"across c": 2.03, "along c": 2.06}, "birefringence_at_long_wavelengths": 0.02, "birefringence_at_589_nm": 0.024, "abbe_number": 26, "onset_of_direct_absorption_at_1_per_μm_eV": 4.42, "onset_above_band_gap_eV": 0.13, "onset_of_direct_absorption_at_10_per_μm_eV": 4.75, "direct_absorption_at_589_nm_per_μm": 0, "efficiency_of_an_ideal_solar_cell_0.5_μm_thick_by_direct_absorption_percent": 0.0}, "measured": ["Measured: refractive index 2.03 (hedyphane, single crystal, at 589 nm, in the basal plane, natural Sr-bearing sample).", "Measured: refractive index 2.01 (hedyphane, single crystal, at 589 nm, along c, natural Sr-bearing sample).", "Measured: size of the birefringence 0.01 (hedyphane, single crystal, at 589 nm)."], "ground_state": {"method": "r²SCAN", "program": "dft", "energy_above_hull_meV_per_atom": 0, "magnetic_order": "none"}, "notes_on_the_results": {"notes": ["Every transition is moved up by 0.71 eV, which without the coupling would make the least direct gap 4.87 eV, as in HSE06. The coupling narrows r²SCAN's least direct gap by 0.44 eV, to 3.72 eV, which the shift makes 4.42 eV. It narrows r²SCAN's band gap by 0.42 eV, and the same change turns the 4.71 eV in HSE06 into 4.29 eV.", "The polarisations' onsets lie close together: their spread, from where one reaches 1 per μm to where all do, is 0.06 eV.", "Up to 11 eV, the mean ε₂, smoothed by 0.1 eV, has peaks of 3.0 at 5.0 eV and 4.4 at 6.7 eV.", "Without the coupling, by the same functional and shift, absorption would reach 1 per μm at 4.87 eV, which is 0.16 eV above its band gap of 4.71 eV; the spread between polarisations would be 0.15 eV; the index at 589 nm would be 2.01; the Abbe number would be 29.8; a film's efficiency would be 0.0%.", "The remaining notes are on the crystal's structure and ground state.", "The ground state's band edges weren't searched for again with spin–orbit coupling, so its gap with that may be too wide."]}, "run_times": {"this_property": ["r²SCAN single point (42 atoms, 36 k-points): 32 s on 4 vCPUs (AMD EPYC).", "r²SCAN single point (42 atoms, 96 k-points): 20 s on 16 vCPUs (AMD EPYC).", "HSE06 single point with band energies (42 atoms, 12 k-points, bands at 4 k-points): 68 s on 16 vCPUs (AMD EPYC).", "r²SCAN+SOC single point with band energies (42 atoms, 36 k-points, with a search for the band edges over many further k-points): 36 s on 16 vCPUs (AMD EPYC).", "r²SCAN+SOC single point with independent-particle optics (42 atoms, 36 k-points, 972-point k-mesh for the optics, 678 bands): 24 min on 16 vCPUs (AMD EPYC).", "r²SCAN single point with independent-particle optics (42 atoms, 36 k-points, 972-point k-mesh for the optics, 339 bands): 3.0 min on 16 vCPUs (Intel Xeon).", "r²SCAN single point with independent-particle optics (42 atoms, 36 k-points, 339 bands, k·p interpolation between the k-points): 3.5 min on 4 vCPUs (AMD EPYC).", "Together these used 7.9 vCPU-hours."]}}